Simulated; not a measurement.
{"formula": "Sc3PdCu2In3", "space_group": "P-62m", "property": "plasma frequency and Fermi velocity", "method": {"name": "r²SCAN", "program": "The DFT code and BoltzTraP2 26.3.1", "known_error": "In our tests on 28 metals, its plasma frequencies missed the measured ones by 13% in the median and were mostly too high, most of all in the magnets Fe and FeSn, at 1.7 and 2.6 times the measured."}, "notes": ["BoltzTraP2 interpolated the bands from 120 irreducible k-points. The sums over the Fermi surface are at 300 K, without spin–orbit coupling. The plasma frequency is Drude's, unscreened. All electrons are taken to have one mean free path λ, which isn't calculated. Correlations that make electrons heavier are left out."], "values": {"plasma_frequency_eV": 3.16, "rms_fermi_velocity_1e5_m_per_s": 3.77, "resistivity_times_mean_free_path_1e-16_ohm_m2": 20.0, "lowest_plasma_frequency_eV": 1.95, "highest_plasma_frequency_eV": 4.72, "resistivity_times_mean_free_path_along_best_axis_1e-16_ohm_m2": 9.38, "resistivity_times_mean_free_path_along_worst_axis_1e-16_ohm_m2": 45.9}, "structure": {"cell": {"a": 7.456, "c": 3.522}, "sites": [["Sc", "3f", 0.3971, 0, 0], ["Pd", "1a", 0, 0, 0], ["Cu", "2d", "1/3", "2/3", 0.5], ["In", "3g", 0.7216, 0, 0.5]], "relaxed_in": "r²SCAN", "starting_structure": "a calculated one from the Open Quantum Materials Database"}, "ground_state": {"method": "r²SCAN", "program": "dft", "energy_above_hull_meV_per_atom": 26, "magnetic_order": "none"}, "notes_on_the_results": {"notes": ["The plasma frequency is 1.95 eV in the ab plane and 4.72 along c, with a root mean square of 3.16. On their own k-mesh, these sums have 0.50 states per eV and atom at the Fermi level.", "The resistivity times λ is 45.9 × 10⁻¹⁶ Ω m² in the ab plane and 9.38 along c, with a harmonic mean of 20.0."]}, "run_times": {"this_property": ["r²SCAN single point with band energies, 2 runs (9 atoms, 297 k-points): 22 s (bands at 56 k-points) and 29 s (bands at 120 k-points) on 4 vCPUs (AMD EPYC).", "r²SCAN single point with band energies (9 atoms, 297 k-points, bands at 320 k-points): 27 s on 16 vCPUs (AMD EPYC).", "BoltzTraP2, band interpolation and Boltzmann transport, 2 runs (9 atoms, 5 bands): 4 s (56 irreducible k-points) and 5 s (120 irreducible k-points) on 4 vCPUs (AMD EPYC).", "Together these used 11 vCPU-minutes."]}}